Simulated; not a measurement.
{"formula": "V2O5", "space_group": "Pmmn", "property": "band gap under pressure", "method": {"name": "r²SCAN+rVV10, from cells of slightly less and more volume with the shape and atoms relaxed, at 0 K", "program": "dft", "known_error": "In our tests of r²SCAN on nine mostly stiff crystals without moments, the gap's dE/d ln V was on average 1.0 eV from the measured one and its dE/dP 7 meV per GPa, though a soft crystal's error per GPa can be many times that."}, "notes": ["The remaining notes are on the crystal's structure and ground state.", "A real form can lie above another if it is made at high pressure or temperature. DFT can also misrank two forms, as r²SCAN puts rutile above anatase, and hcp Co above bcc.", "In our tests on thirteen oxides of pentavalent V, the gap in r²SCAN was from 13% narrower than the measured one to 30% wider, and more often wider."], "caution": "The crystal's structure or ground state is in some doubt; see the notes after the results.", "values": {"gap_slope_with_pressure_meV_per_GPa": -91.4, "gap_slope_with_log_volume_eV": 4.4, "least_direct_gap_slope_with_log_volume_eV": 2.4, "hydrostatic_bulk_modulus_GPa": 48.1}, "measured": ["Measured: bulk modulus 50 GPa."], "structure": {"origin_choice": 2, "cell": {"a": 3.535, "b": 11.564, "c": 4.222}, "sites": [["V", "4e", 0.25, 0.1018, 0.1118], ["O", "2a", 0.25, 0.25, 0.0064], ["O", "4e", 0.25, 0.1032, 0.4852], ["O", "4e", 0.25, 0.5687, 0.9962]], "relaxed_in": "r²SCAN+rVV10", "starting_structure": "a calculated one from the Materials Project"}, "ground_state": {"method": "r²SCAN+rVV10", "program": "dft", "energy_above_hull_meV_per_atom": 13, "band_gap_eV": 2.05, "magnetic_order": "none"}, "notes_on_the_results": {"notes": ["With 2% less and more volume (steps of 0.02 in ln V), and the shape and atoms relaxed, the pressure changes by +1.09 and −0.84 GPa, which is a bulk modulus of 48.1 GPa. Each 1% of volume changes a by 0.06%, b by −0.08% and c by 1.03%.", "The r²SCAN+rVV10 gap changes by −92 meV when squeezed and by +84 meV when stretched, so dE/d ln V is 4.40 eV and dE/dP is −91.4 meV per GPa.", "The least direct gap changes by −45 meV when squeezed and by +51 meV when stretched, so its dE/d ln V is 2.40 eV and its dE/dP is −49.8 meV per GPa.", "The remaining notes are on the crystal's structure and ground state.", "The crystal's relaxation began in space group Pnma with 28 atoms in the primitive cell, and ended within 0.03 Å of the higher symmetry of space group Pmmn.", "The crystal lies 13 meV per atom above another structure of this formula, one from our own calculations in space group P4/n."]}, "run_times": {"this_property": ["r²SCAN+rVV10 relaxation in a fixed cell, 6 runs (14 atoms, 224 k-points): from 9 s (1 step) to 16 s (5 steps) on 16 vCPUs (AMD EPYC), summing to 74 s.", "r²SCAN+rVV10 single point with band energies, 3 runs (14 atoms, 48 k-points): from 12 s (bands at 44 k-points) to 14 s (bands at 46 k-points) on 4 vCPUs (AMD EPYC), summing to 39 s.", "Together these used 22 vCPU-minutes."]}}